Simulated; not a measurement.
{"formula": "SrY3Se4", "space_group": "Cmmm", "property": "orbital make-up of the electronic states", "method": {"name": "r²SCAN+rVV10, with Löwdin's projections of the states", "program": "our DFT code", "known_error": "In our tests on 61 crystals, our DFT code and VASP agreed within 0.05 eV on a centre and 1 point on a share nine times in ten, but another choice of orbitals often changes a share by 10 to 60% of itself, and typically moves a centre by 0.1 eV, or by 0.3 for an early metal's d and 0.7 for a metal's p."}, "notes": ["Our DFT code projects the states on free atoms' orbitals, made orthogonal by Löwdin's method, and our own script averages over energy, so counts and shares are approximate.", "A shell's centre is the mean energy of the middle 80% of its filled states, over all its element's atoms, and its marks are the means around their 10% and 90% points. Its count includes its share of the bonds, so a formally empty shell has one too.", "Energies are from the Fermi level, and states are counted down to −17 eV. A shell may have gaps between its marks, so its centre is a mean and needn't be a level. Weight in a distant band can pull a mark far out, and the centre too.", "Densities of states are of both spins, and are converged to about 5%, except beside narrow peaks and in dips. Those at the Fermi level are averaged over about 0.1 eV, so beside a steep edge they take in its tail.", "The rest of the states lies in shells that aren't named, such as most elements' outer s, or in no orbital, as between the atoms. Most metals' empty p shells aren't projected on, so their neighbours' counts and shares take in part of that weight.", "The empty d shell of Sr is projected on for the shares, and not for the counts.", "The d shells of Sr and Y are wide enough to take in part of the neighbours' states, so their weight in the filled states and at the Fermi level can be too high.", "These states are calculated without spin–orbit coupling, which would split Se 4p."], "structure": {"cell": {"a": 8.295, "b": 11.689, "c": 4.113}, "sites": [["Sr", "2a", 0, 0, 0], ["Y", "2b", 0.5, 0, 0], ["Y", "4f", 0.25, 0.25, 0.5], ["Se", "4h", 0.2611, 0, 0.5], ["Se", "4i", 0, 0.255, 0]], "relaxed_in": "r²SCAN+rVV10", "starting_structure": "a calculated one from the Alexandria database"}, "values": {"filled_shells": {"Y 4d": {"electrons_per_atom": 2.2, "centre_eV": null, "lower_mark_eV": null, "upper_mark_eV": -0.3}, "Se 4p": {"electrons_per_atom": 4.8, "centre_eV": -5.04, "lower_mark_eV": -6.2, "upper_mark_eV": -4.1}}, "states_at_the_fermi_level_per_eV_per_atom": 0.43, "mean_states_per_eV_per_atom_in_ranges_from_the_fermi_level": {"−1.5 to 0 eV": 0.24, "−0.3 to 0 eV": 0.36, "0 to 0.3 eV": 0.47, "0 to 1.5 eV": 0.66}, "shares_at_the_fermi_level_percent": {"Y 4d": 76, "Sr 4d": 9, "Se 4p": 8, "the rest": 7}, "states_at_the_fermi_level_per_eV_per_atom_of_its_element": {"Sr 4d": 0.31, "Y 4d": 0.88, "Se 4p": 0.068}}, "ground_state": {"method": "r²SCAN+rVV10", "program": "our DFT code", "energy_above_hull_meV_per_atom": 31, "magnetic_order": "none"}, "notes_on_the_results": {"notes": ["Part of Y 4d lies far down, among the s bands, which pull its lower mark down to −10.7 eV, and can pull its centre too, which comes out at −3.74 eV, so neither is given as a value.", "Within 1.5 eV of the Fermi level the density of states, per eV and atom and averaged over about 0.1 eV, is highest (0.90) at the upper end of that range. Within 1.5 eV of the Fermi level it is lowest (0.087) at the lower end of that range."]}, "run_times": {"this_property": ["Our DFT code, r²SCAN+rVV10 single point with density of states, 2 runs (8 atoms, 324 k-points, 1,600-point k-mesh for the density of states): 30 s each on 16 vCPUs (AMD EPYC).", "Of these, the runs added for the analysis of the shells (methods run: r²SCAN+rVV10) used 8.0 vCPU-minutes.", "Of these, the runs added for the analysis of the Fermi level (methods run: r²SCAN+rVV10) used 8.0 vCPU-minutes.", "A calculation may also rest on runs that weren't added for it."]}}